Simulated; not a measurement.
{"formula": "Zr4C2S", "space_group": "R-3m", "property": "magnetic ground state among collinear orders", "method": {"name": "r²SCAN", "program": "dft", "known_error": "On metals with no moment on V to Ni or in an f shell in our tests, it told rightly whether a magnet has a net moment or is an antiferromagnet in 4 of 7, gave moments to 7 of 18 that have no magnetic order, and made weak magnets' moments several times too large. Its competing phases and elements may have used any of our builds. Put on one zero, their energies agreed within 0.13 meV per atom in nine of ten, but about one magnetic run in fifty ended in another state."}, "notes": ["The moments are spins alone, and a site's is that within a sphere whose radius is about 0.4 of its atom's shortest bond.", "A label such as Zr1 counts that element's sites, in the structure's order.", "The polarisation is averaged over about 0.1 eV."], "caution": "Some of these results are doubtful; see the notes after them.", "values": {"magnetic_order": "ferromagnetic", "kind_of_order_is_decided_in_this_method": false, "net_moment_μB_per_formula_unit": 0.28, "magnetisation_T": 0.028, "site_moments_μB": {"Zr1": 0.04}, "spin_polarisation_at_fermi_level_percent": 74, "list_of_orders": [{"order": "parallel spins", "energy_meV_per_magnetic_atom": 0}, {"order": "no moments", "energy_meV_per_magnetic_atom": 7.4}]}, "structure": {"cell": {"a": 3.397, "c": 34.382}, "sites": [["Zr", "6c", 0, 0, 0.1257], ["Zr", "6c", 0, 0, 0.2798], ["C", "6c", 0, 0, 0.4217], ["S", "3a", 0, 0, 0]], "relaxed_in": "r²SCAN", "starting_structure": "a calculated one from the Alexandria database"}, "ground_state": {"method": "r²SCAN", "program": "dft", "energy_above_hull_meV_per_atom": 42}, "notes_on_the_results": {"notes": ["By their coarse meshes of k-points, the list's energies can be several meV off.", "The magnetic order is undecided, since a rougher run with opposed spins, which are slight within the atomic spheres, ended near or below parallel spins and wasn't followed up. The values are for the lowest of the other states. DFT often gives a metal weak moments that the real one lacks, so this one's may not be real.", "No state is clearly lower than this one, of those found from six collinear starts. The list's distances and energies, per magnetic atom, are from rougher runs with fewer k-points, on the structure relaxed from parallel spins. With the two compared states relaxed and with the full k-points, the best other state lies 6.9 meV per magnetic atom higher. One rougher run, whose opposed spins are slight within the atomic spheres, ended 0.1 meV per magnetic atom above parallel spins, and isn't counted among the other states. So parallel spins may lead by less or not at all. The atoms that count as magnetic here are half of the Zr."]}}